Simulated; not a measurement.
{"formula": "La3SbS6", "space_group": "Cmc2_1", "property": "refractive index and optical absorption", "method": {"name": "r²SCAN+rVV10 by independent particles, moved to HSE06's gap, without excitons, local fields, phonons or spin–orbit coupling", "program": "dft", "known_error": "In our tests on 54 crystals with direct gaps over 1.2 eV, it missed the refractive index measured below the gap by 3% on average, while Abbe numbers were about a quarter too high, and absorption near the edge was often only half the measured."}, "notes": ["The onsets share the error of HSE06's gap. In our tests on 150 semiconductors to which it gave 1 to 4 eV, HSE06 missed the measured gap by 0.3 eV on average, and was up to about 1 eV too narrow in ionic ones.", "The remaining notes are on the crystal's structure and ground state.", "The gap in r²SCAN+rVV10 is typically 20 to 30% too narrow, by our tests."], "values": {"refractive_index_at_long_wavelengths": 2.65, "electronic_permittivity": 7.04, "refractive_index_at_589_nm": 3.07, "refractive_index_at_589_nm_by_polarisation": {"along a": 2.8, "along b": 3.22, "along c": 3.16}, "birefringence_at_long_wavelengths": 0.221, "birefringence_at_589_nm": 0.428, "abbe_number": null, "onset_of_direct_absorption_at_1_per_μm_eV": 2.23, "onset_above_band_gap_eV": 0.24, "onset_of_direct_absorption_at_10_per_μm_eV": 2.34, "direct_absorption_at_589_nm_per_μm": 0, "efficiency_of_an_ideal_solar_cell_0.5_μm_thick_by_direct_absorption_percent": 16.0}, "structure": {"cell": {"a": 11.065, "b": 13.846, "c": 7.078}, "sites": [["La", "4a", 0, 0.0998, 0], ["La", "8b", 0.186, 0.3979, 0.0814], ["Sb", "4a", 0, 0.326, 0.6091], ["S", "4a", 0, 0.2699, 0.2306], ["S", "4a", 0, 0.4849, 0.8358], ["S", "8b", 0.162, 0.2412, 0.7846], ["S", "8b", 0.1638, 0.024, 0.2892]], "relaxed_in": "r²SCAN+rVV10", "starting_structure": "a calculated one from the Alexandria database"}, "ground_state": {"method": "r²SCAN+rVV10", "program": "dft", "energy_above_hull_meV_per_atom": 49, "magnetic_order": "none"}, "notes_on_the_results": {"notes": ["Every transition is moved up by 0.47 eV, which makes the least direct gap 2.13 eV, as in HSE06. The band gap in HSE06 is 1.98 eV, and without phonons nothing is absorbed between the two.", "The transition across r²SCAN+rVV10's least direct gap, at Γ, is forbidden or nearly so: its Kane energy 2|p|²/m is under 0.01 eV. The first transition at that point whose mean Kane energy is 1 eV or more lies 0.78 eV higher.", "Some polarisation reaches 1 per μm at 2.21 eV, and at 2.30 eV all of them do, a spread of 0.09 eV. By axis, it is first reached at 2.21 eV along a, 2.22 eV along b and 2.30 eV along c.", "Up to 9 eV, the mean ε₂, smoothed, has peaks of 5.1 at 3.0 eV, 9.1 at 5.1 eV and 8.3 at 7.0 eV.", "The mean index rises by 0.2223 from 656 to 486 nm, for an Abbe number of 9.3, which doesn't count, since the crystal absorbs at or near those wavelengths.", "Sunlight (AM1.5G) offers 15.0 mA/cm² above the band gap of 1.98 eV, of which a film 500 nm thick on a mirror, with no reflection at its front, absorbs 10.4 by direct transitions. With only the radiative loss of a perfect absorber with that gap, a film's efficiency would be 16.0%.", "Local fields, which are strong in a molecule or a molecular ion, would lower the index most along its bonds, and can halve the birefringence. If p, d or f levels of Sb form a band edge, spin–orbit coupling mixes them, which can brighten a weak or forbidden transition, though not one that parity forbids, and can shrink the spread between polarisations. r²SCAN+rVV10 misplaces the f levels of La, so the transitions from or to them are unreliable."]}, "run_times": {"this_property": ["HSE06 single point with band energies (20 atoms, 16 k-points, bands at 4 k-points): 1.9 min on 16 vCPUs (Intel Xeon).", "r²SCAN+rVV10 single point with independent-particle optics, 2 runs (20 atoms, 36 k-points): 77 s (1 k-point for the optics, 108 empty bands) and 25 min (169 empty bands) on 4 vCPUs (AMD EPYC).", "Together these used 2.3 vCPU-hours."]}}